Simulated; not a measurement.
{"material": "amorphous SiO₂/largely crystalline HfO₂ with an oxide layer of 75% Ge and 25% Ba", "family": "dipole layers between amorphous silica and largely crystalline hafnia", "design": {"dopant": "Ba", "codopant": "Ge", "share": 75}, "added_cations_1e14_per_cm2": {"Ba": 1.81, "Ge": 5.44}, "method": "Learned potentials made this structure. NEP89 quenched the two films, and PET-MAD relaxed them, and then, with every mass set to 25 u, melted the middle of the stack at 5000 K, held it at 3200 K for 4.5 ps, cooled it to 1400 K in 9 ps and then to 100 K, and relaxed it. r²SCAN at 500 eV (PAW, Γ point, dipole correction) then relaxed it for up to 12 steps, towards 0.12 eV/Å. Atoms tagged 0 stayed where the potentials put them, and those tagged 2 moved as one body. The undoped stacks' and crystalline oxides' values were calculated beforehand in the DFT code, with the same PAW files. A threshold shift is the vacuum step of a blank, which is the same stack with a layer of HfO₂, less this stack's.", "check_against_measurements": "This method missed its check: for six elements, differences between mean shifts were 0.32 V off, where 0.25 was allowed and predicting no change gives 0.44. That supports a large change's direction, and not its size. The other quantities are unchecked. No measured shift was compared for Ba. No measured shift was compared for Ge.", "limits": "There is no silicon channel, gate metal or fixed charge, and the layer was put at the interface by hand. The potentials have no explicit long-range electrostatics. PET-MAD's energies favour large dipoles more than r²SCAN's do, so it probably exaggerates differences between layers. The slab's free faces can set its gap. The melt's height is fixed by an assumed volume for each oxide, which the added thickness mostly repeats.", "note": "This is one small glass. Its step scatters from glass to glass by 0.6 to 1.2 V, depending on the layer, so only the mean of many is a prediction. A state's shares are as the DFT code divides it among the atoms, and another division would give other shares.", "zero_of_the_shifts": "The blank only adds HfO₂ to HfO₂, which should shift nothing, yet its vacuum step lies 0.26 ± 0.05 V from that of the stack with no layer, for an unknown cause. So the zero of these shifts is unsure by about that much, and those from the blank were mostly more negative than the measured ones.", "threshold_shift_of_all_cells_V": {"mean": -0.513, "standard_error": 0.077, "cells": 126, "mean_from_the_stack_with_no_layer": -0.243}, "r2SCAN": {"vacuum_step_hafnia_less_silica_eV": -2.761, "slab_gap_eV": 2.898, "highest_filled_state_shares": {"Si": 0.04, "O": 0.95, "Hf": 0.0, "Ba": 0.0, "Ge": 0.0}, "lowest_empty_state_shares": {"Si": 0.0, "O": 0.41, "Hf": 0.58, "Ba": 0.0, "Ge": 0.01}, "threshold_shift_V": 1.343, "largest_force_left_eV_per_angstrom": 0.097, "dopants": {"Ba": {"effective_coordination_number": 7.48, "oxygen_bond_angstrom": 2.866, "share_of_its_oxygens_on_Si": 0.41, "share_of_its_oxygens_on_Hf": 0.59}, "Ge": {"effective_coordination_number": 4.07, "oxygen_bond_angstrom": 1.757, "share_of_its_oxygens_on_Si": 0.46, "share_of_its_oxygens_on_Hf": 0.5}}, "Si_O_Si_bridges": 42, "oxygens_on_one_Si": 13, "O_O_bonds": 0}, "structure_from_the_learned_potentials": {"cell_angstrom": [10.5, 10.5, 29.0], "elements": "Si O O Si Si Si Si O O Si Si O Si O O O O O O Si O O Si O O O O Si O Si O Si O O O O O O Si O O O Si O Si O Si Si O Si O Si Si O O Si O O O O O O O Si O Si O O O O O O O O O Hf Hf Hf O O O Hf O Hf O Hf O Hf Hf Hf O O O Hf O O Hf Hf O O Hf Hf O O O Hf O O Hf O O Hf O O O O O Hf Hf O O Hf O O Hf O O Hf Hf O O O O O O O O O O O Hf O O O Ba O O Ge Ge O O O Ge O Ba O Ge O O O O O Ge O O Ge", "tags": "0001100000110101011101100110010111110111010011111000110111100100101010101212122222122221221121121121212111221112112121221122122221112112112111221111111111111111111111", "positions_angstrom": [[0.76, 0.581, 5.776], [4.452, 4.374, 7.941], [8.65, 3.185, 6.665], [3.487, 3.317, 11.976], [9.153, 4.068, 10.419], [4.683, 7.5, 6.475], [5.706, 1.906, 5.868], [0.191, 9.733, 6.482], [2.17, 0.05, 5.123], [8.631, 1.666, 6.075], [6.315, 6.879, 10.327], [4.97, 6.315, 9.669], [9.533, 9.768, 7.625], [8.974, 7.128, 12.79], [4.379, 6.017, 5.862], [10.028, 5.136, 11.349], [1.183, 1.844, 6.701], [1.487, 0.906, 9.18], [7.555, 4.226, 10.706], [8.313, 1.58, 11.755], [5.341, 3.475, 5.603], [5.71, 10.16, 9.148], [6.689, 4.092, 12.155], [3.704, 10.429, 7.378], [3.813, 7.754, 7.831], [1.166, 9.736, 11.169], [3.179, 8.084, 10.63], [9.352, 4.511, 7.268], [2.787, 3.875, 5.965], [10.343, 6.298, 12.45], [4.206, 8.718, 5.484], [7.811, 3.008, 16.7], [9.936, 9.907, 9.17], [7.298, 4.834, 13.55], [7.203, 2.513, 12.456], [7.618, 0.402, 10.861], [7.197, 1.58, 5.325], [6.499, 8.416, 10.767], [3.904, 5.134, 9.291], [6.473, 6.061, 11.72], [8.646, 0.603, 7.318], [3.799, 4.172, 10.539], [1.56, 3.396, 6.912], [2.054, 3.38, 8.457], [2.809, 7.625, 9.081], [2.698, 4.231, 13.134], [2.102, 8.557, 11.762], [2.393, 2.188, 9.568], [1.603, 8.67, 8.779], [7.62, 7.162, 7.624], [9.89, 1.242, 5.082], [4.726, 0.668, 8.408], [6.288, 9.995, 10.651], [2.211, 2.552, 11.125], [8.622, 8.436, 7.621], [0.973, 9.951, 9.589], [7.404, 6.706, 9.152], [3.913, 1.598, 9.43], [5.1, 3.778, 12.473], [9.582, 4.357, 8.864], [0.354, 4.46, 6.633], [2.924, 9.268, 12.983], [4.675, 0.869, 5.148], [4.265, 4.461, 6.317], [9.046, 0.822, 13.017], [3.661, 10.243, 5.753], [2.522, 6.023, 9.098], [8.454, 5.859, 7.039], [0.316, 5.701, 13.898], [5.608, 1.663, 7.485], [9.382, 2.495, 10.898], [6.298, 7.531, 6.737], [2.577, 1.51, 16.05], [6.554, 1.502, 23.915], [7.645, 1.71, 19.783], [5.116, 1.501, 22.39], [6.011, 3.171, 19.415], [10.372, 4.996, 22.386], [6.228, 10.25, 22.103], [8.999, 4.995, 23.854], [3.702, 6.756, 21.91], [10.366, 1.5, 22.387], [9.166, 2.619, 17.521], [5.114, 8.502, 22.395], [3.7, 10.254, 21.907], [7.702, 10.249, 23.488], [8.961, 3.241, 21.902], [2.05, 6.969, 19.742], [7.704, 6.748, 23.488], [7.705, 3.246, 23.486], [1.397, 7.085, 17.907], [7.746, 4.345, 19.334], [3.743, 8.506, 23.868], [0.694, 2.195, 16.722], [5.376, 5.026, 20.311], [8.954, 6.751, 21.903], [3.916, 10.344, 19.775], [7.883, 10.275, 20.072], [1.302, 8.501, 23.915], [10.067, 5.059, 20.253], [2.452, 6.751, 23.492], [9.351, 3.187, 19.584], [6.237, 3.249, 22.094], [7.882, 9.901, 15.288], [1.132, 0.145, 17.682], [2.557, 3.224, 19.822], [0.988, 3.248, 22.095], [6.56, 4.997, 23.915], [0.715, 10.288, 19.605], [2.305, 8.92, 15.968], [10.479, 8.18, 20.228], [2.453, 3.248, 23.489], [4.091, 3.297, 18.692], [7.491, 7.999, 19.841], [0.981, 6.75, 22.102], [2.326, 9.037, 19.871], [0.979, 10.252, 22.101], [9.102, 6.778, 19.703], [2.449, 10.252, 23.491], [8.995, 8.5, 23.858], [5.095, 8.718, 20.288], [5.66, 6.847, 19.539], [3.744, 1.501, 23.864], [3.71, 3.247, 21.906], [3.149, 7.217, 16.722], [6.229, 6.751, 22.104], [1.308, 4.998, 23.915], [10.366, 8.501, 22.387], [5.12, 4.998, 22.391], [3.634, 1.838, 13.001], [6.412, 2.763, 17.463], [6.297, 6.249, 17.792], [8.951, 10.251, 21.901], [2.23, 5.099, 20.242], [5.15, 1.4, 20.293], [6.555, 8.5, 23.918], [2.32, 1.126, 19.958], [9.256, 9.976, 18.825], [1.302, 1.504, 23.916], [10.22, 1.419, 20.36], [6.116, 8.91, 15.049], [0.903, 3.081, 18.588], [3.748, 4.999, 23.86], [8.994, 1.495, 23.86], [4.804, 2.854, 15.132], [7.934, 4.529, 16.199], [1.083, 7.326, 12.106], [8.664, 0.86, 14.707], [1.714, 4.813, 14.432], [6.228, 7.946, 13.405], [4.933, 10.464, 14.509], [4.073, 10.283, 17.783], [7.349, 6.592, 13.293], [4.911, 7.943, 16.214], [10.12, 8.605, 16.182], [3.819, 6.934, 18.682], [2.697, 10.43, 16.746], [7.646, 2.159, 15.311], [10.172, 0.868, 15.56], [9.034, 6.704, 17.706], [1.004, 3.634, 15.487], [5.163, 10.478, 11.679], [4.057, 0.146, 12.985], [7.626, 7.131, 15.312], [2.796, 5.762, 15.447], [7.663, 6.132, 16.748]]}, "structure_after_r2SCAN": {"cell_angstrom": [10.5, 10.5, 29.0], "elements": "Si O O Si Si Si Si O O Si Si O Si O O O O O O Si O O Si O O O O Si O Si O Si O O O O O O Si O O O Si O Si O Si Si O Si O Si Si O O Si O O O O O O O Si O Si O O O O O O O O O Hf Hf Hf O O O Hf O Hf O Hf O Hf Hf Hf O O O Hf O O Hf Hf O O Hf Hf O O O Hf O O Hf O O Hf O O O O O Hf Hf O O Hf O O Hf O O Hf Hf O O O O O O O O O O O Hf O O O Ba O O Ge Ge O O O Ge O Ba O Ge O O O O O Ge O O Ge", "tags": "0001100000110101011101100110010111110111010011111000110111100100101010101212122222122221221121121121212111221112112121221122122221112112112111221111111111111111111111", "positions_angstrom": [[0.76, 0.581, 5.776], [4.452, 4.374, 7.941], [8.65, 3.185, 6.665], [3.578, 3.229, 11.916], [9.259, 4.004, 10.411], [4.683, 7.5, 6.475], [5.706, 1.906, 5.868], [0.191, 9.733, 6.482], [2.17, 0.05, 5.123], [8.631, 1.666, 6.075], [6.365, 6.854, 10.343], [5.004, 6.286, 9.724], [9.533, 9.768, 7.625], [9.134, 6.995, 12.775], [4.379, 6.017, 5.862], [10.179, 5.018, 11.358], [1.183, 1.844, 6.701], [1.511, 0.87, 9.18], [7.668, 4.158, 10.726], [8.439, 1.482, 11.686], [5.341, 3.475, 5.603], [5.686, 10.139, 9.16], [6.814, 3.972, 12.141], [3.704, 10.429, 7.378], [3.813, 7.754, 7.831], [1.173, 9.685, 11.17], [3.243, 8.119, 10.599], [9.352, 4.511, 7.268], [2.787, 3.875, 5.965], [10.51, 6.187, 12.445], [4.206, 8.718, 5.484], [8.296, 2.827, 16.539], [9.94, 9.91, 9.172], [7.322, 4.736, 13.564], [7.383, 2.421, 12.478], [7.669, 0.372, 10.781], [7.197, 1.58, 5.325], [6.531, 8.393, 10.776], [3.939, 5.121, 9.305], [6.614, 6.024, 11.714], [8.646, 0.603, 7.318], [3.856, 4.101, 10.502], [1.56, 3.396, 6.912], [2.054, 3.38, 8.457], [2.821, 7.616, 9.078], [2.852, 4.214, 13.027], [2.157, 8.536, 11.737], [2.401, 2.169, 9.553], [1.584, 8.624, 8.791], [7.62, 7.162, 7.624], [9.89, 1.242, 5.082], [4.726, 0.668, 8.408], [6.33, 9.969, 10.63], [2.258, 2.488, 11.129], [8.622, 8.436, 7.621], [0.976, 9.923, 9.588], [7.421, 6.692, 9.146], [3.927, 1.591, 9.438], [5.234, 3.628, 12.367], [9.582, 4.357, 8.864], [0.354, 4.46, 6.633], [2.961, 9.248, 12.973], [4.675, 0.869, 5.148], [4.265, 4.461, 6.317], [9.223, 0.636, 12.86], [3.661, 10.243, 5.753], [2.556, 6.013, 9.144], [8.454, 5.859, 7.039], [0.522, 5.615, 13.907], [5.608, 1.663, 7.485], [9.49, 2.424, 10.841], [6.298, 7.531, 6.737], [2.983, 1.304, 15.887], [7.067, 1.158, 23.751], [8.128, 1.372, 19.605], [5.628, 1.157, 22.225], [6.506, 2.862, 19.258], [10.884, 4.653, 22.221], [6.741, 9.906, 21.938], [9.511, 4.652, 23.689], [4.215, 6.413, 21.746], [10.879, 1.157, 22.222], [9.602, 2.315, 17.379], [5.626, 8.159, 22.231], [4.213, 9.91, 21.743], [8.214, 9.906, 23.323], [9.473, 2.897, 21.738], [2.518, 6.61, 19.662], [8.217, 6.405, 23.324], [8.217, 2.902, 23.321], [1.81, 6.744, 17.855], [8.264, 4.033, 19.223], [4.255, 8.162, 23.703], [1.096, 1.908, 16.553], [5.88, 4.694, 20.16], [9.467, 6.407, 21.739], [4.41, 10.022, 19.601], [8.392, 9.932, 19.894], [1.815, 8.158, 23.75], [10.594, 4.751, 20.083], [2.964, 6.407, 23.328], [9.852, 2.86, 19.429], [6.75, 2.906, 21.93], [8.157, 9.748, 15.222], [1.619, -0.105, 17.52], [3.03, 2.882, 19.658], [1.5, 2.905, 21.93], [7.072, 4.653, 23.751], [1.219, 9.954, 19.421], [2.72, 8.652, 15.896], [10.963, 7.86, 20.095], [2.966, 2.905, 23.324], [4.571, 2.965, 18.55], [7.987, 7.686, 19.702], [1.493, 6.407, 21.937], [2.827, 8.708, 19.695], [1.491, 9.908, 21.937], [9.598, 6.457, 19.522], [2.962, 9.908, 23.327], [9.507, 8.157, 23.694], [5.592, 8.404, 20.12], [6.122, 6.521, 19.385], [4.257, 1.158, 23.7], [4.222, 2.904, 21.742], [3.522, 6.953, 16.659], [6.742, 6.408, 21.94], [1.82, 4.654, 23.75], [10.878, 8.158, 22.223], [5.633, 4.654, 22.227], [3.738, 1.769, 13.003], [6.89, 2.625, 17.296], [6.771, 5.886, 17.675], [9.463, 9.908, 21.736], [2.753, 4.74, 20.167], [5.651, 1.063, 20.136], [7.067, 8.156, 23.754], [2.814, 0.789, 19.839], [9.756, 9.639, 18.639], [1.814, 1.16, 23.752], [10.702, 1.068, 20.196], [6.345, 8.819, 15.046], [1.369, 2.761, 18.44], [4.26, 4.656, 23.696], [9.507, 1.152, 23.696], [5.212, 2.758, 14.969], [8.565, 4.339, 16.075], [1.206, 7.256, 12.096], [9.009, 0.643, 14.57], [1.92, 4.673, 14.383], [6.411, 7.873, 13.415], [5.02, 10.294, 14.54], [4.552, 10.081, 17.606], [7.504, 6.493, 13.277], [5.305, 7.697, 16.232], [10.507, 8.385, 15.954], [4.265, 6.596, 18.592], [3.184, 10.212, 16.545], [8.082, 2.007, 15.152], [10.554, 0.597, 15.368], [9.462, 6.53, 17.534], [1.269, 3.425, 15.39], [5.293, 10.464, 11.744], [4.138, 0.074, 13.004], [7.913, 6.958, 15.208], [3.089, 5.53, 15.388], [8.108, 5.914, 16.586]]}, "run_times": ["melt and quench of 2 cells with the learned potential PET-MAD, 64 runs (166 atoms): 2,185 to 6,612 s each on 4 vCPUs (AMD EPYC, Intel Xeon).", "r²SCAN relaxation, 128 runs (166 atoms): 106 to 1,053 s each on 16 vCPUs (AMD EPYC, Intel Xeon).", "HSE06 single point, 4 runs (166 atoms): 388 to 528 s each on 16 vCPUs (AMD EPYC)."]}